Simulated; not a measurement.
{"formula": "Tl2SeBr4Cl2", "space_group": "I4/mmm", "property": "refractive index and optical absorption", "method": {"name": "r²SCAN+rVV10 by independent particles, moved to HSE06's gap, without excitons, local fields, phonons or spin–orbit coupling", "program": "dft", "known_error": "In our tests on 54 crystals with direct gaps over 1.2 eV, it missed the refractive index measured below the gap by 3% on average, while Abbe numbers were about a quarter too high, and absorption near the edge was often only half the measured."}, "notes": ["The onsets share the error of HSE06's gap. In our tests on 150 semiconductors to which it gave 1 to 4 eV, HSE06 missed the measured gap by 0.3 eV on average, and was up to about 1 eV too narrow in ionic ones.", "In our tests on five halides of Tl or Pb, HSE06's gap with the coupling was 0.4 to 1.0 eV narrower than the measured one.", "Coordinates of k are in the reciprocal axes of the conventional cell.", "The remaining notes are on the crystal's structure and ground state.", "Without spin–orbit coupling, the gap in r²SCAN+rVV10 of a halide of Tl or Pb is typically about 10% too narrow."], "caution": "Some of these results are doubtful; see the notes after them.", "structure": {"cell": {"a": 7.264, "c": 9.838}, "sites": [["Tl", "4d", 0, 0.5, 0.25], ["Se", "2a", 0, 0, 0], ["Br", "8h", 0.2503, 0.2503, 0], ["Cl", "4e", 0, 0, 0.2444]], "relaxed_in": "r²SCAN+rVV10", "starting_structure": "a calculated one, made by putting other elements into a structure from the Materials Project or the Crystallography Open Database and relaxing it with the learned potential PET-OMat"}, "values": {"refractive_index_at_long_wavelengths": 2.51, "electronic_permittivity": 6.28, "refractive_index_at_589_nm": 2.79, "refractive_index_at_589_nm_by_polarisation": {"across c": 2.9, "along c": 2.58}, "birefringence_at_long_wavelengths": 0.175, "birefringence_at_589_nm": 0.322, "abbe_number": null, "onset_of_direct_absorption_at_1_per_μm_eV": 2.7, "onset_above_band_gap_eV": 0.31, "onset_of_direct_absorption_at_10_per_μm_eV": 2.82, "direct_absorption_at_589_nm_per_μm": 0, "efficiency_of_an_ideal_solar_cell_0.5_μm_thick_by_direct_absorption_percent": 7.6}, "ground_state": {"method": "r²SCAN+rVV10", "program": "dft", "energy_above_hull_meV_per_atom": 2, "magnetic_order": "none"}, "notes_on_the_results": {"notes": ["Every transition is moved up by 0.49 eV, which makes the least direct gap 2.70 eV, as in HSE06. The band gap in HSE06 is 2.39 eV, and without phonons nothing is absorbed between the two.", "The transition across r²SCAN+rVV10's least direct gap, at the zone-boundary point k = (0.5, 0, 0.5), is allowed: its Kane energy 2|p|²/m is 1.08 eV, as a mean over polarisations (1.2 across c and 0.74 along c).", "Up to 10 eV, the mean ε₂, smoothed by 0.1 eV, has peaks of 9.7 at 4.1 eV and 7.3 at 6.2 eV.", "The mean index rises by 0.3776 from 656 to 486 nm, for an Abbe number of 4.8, which doesn't count, since the crystal absorbs at or near those wavelengths.", "Sunlight (AM1.5G) offers 7.6 mA/cm² above the band gap of 2.39 eV, of which a film 500 nm thick on a mirror, with no reflection at its front, absorbs 4.0 by direct transitions. With only the radiative loss of a perfect absorber with that gap, a film's efficiency would be 7.6%. With so indirect a gap a real film also absorbs with a phonon's help, as silicon does, and could be far more efficient.", "Spin–orbit coupling, which is left out, narrows the least direct gap by 0.07 eV, and may move the onsets by as much.", "The remaining notes are on the crystal's structure and ground state.", "The crystal's relaxation began in space group I4/m with 9 atoms in the primitive cell, and ended within 0.03 Å of the higher symmetry of space group I4/mmm."]}, "run_times": {"this_property": ["HSE06 single point with band energies (9 atoms, 4×4×4 k-mesh, bands at 1 k-point): 12 s on 16 vCPUs (AMD EPYC).", "r²SCAN+rVV10 single point with independent-particle optics (9 atoms, 4×4×4 k-mesh, 89 bands, k·p interpolation between the k-points): 20 s on 4 vCPUs (AMD EPYC).", "r²SCAN+rVV10 single point with independent-particle optics (9 atoms, 4×4×4 k-mesh, 1 k-point for the optics, 18 empty bands): 11 s on 4 vCPUs (AMD EPYC).", "Together these used 5.3 vCPU-minutes."]}}